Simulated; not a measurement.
{"formula": "La4NiRu2", "space_group": "Fdd2", "property": "plasma frequency and Fermi velocity", "method": {"name": "r²SCAN", "program": "The DFT code and BoltzTraP2 26.3.1", "known_error": "In our tests on 28 metals, its plasma frequencies missed the measured ones by 13% in the median and were mostly too high, most of all in the magnets Fe and FeSn, at 1.7 and 2.6 times the measured."}, "notes": ["BoltzTraP2 interpolated the bands from 1305 irreducible k-points. The sums over the Fermi surface are at 300 K, without spin–orbit coupling. The plasma frequency is Drude's, unscreened. All electrons are taken to have one mean free path λ, which isn't calculated. Correlations that make electrons heavier are left out."], "structure": {"cell": {"a": 12.716, "b": 12.777, "c": 8.812}, "sites": [["La", "16b", 0.0618, 0.1309, 0], ["La", "16b", 0.1205, 0.4209, 0.8463], ["Ni", "8a", 0, 0, 0.7091], ["Ru", "16b", 0.04, 0.1886, 0.2778]], "relaxed_in": "r²SCAN", "starting_structure": "a calculated one from the Alexandria database"}, "values": {"plasma_frequency_eV": 1.63, "rms_fermi_velocity_1e5_m_per_s": 2.0, "resistivity_times_mean_free_path_1e-16_ohm_m2": 39.8, "lowest_plasma_frequency_eV": 1.62, "highest_plasma_frequency_eV": 1.65, "resistivity_times_mean_free_path_along_best_axis_1e-16_ohm_m2": 38.5, "resistivity_times_mean_free_path_along_worst_axis_1e-16_ohm_m2": 42.0}, "ground_state": {"method": "r²SCAN", "program": "dft", "energy_above_hull_meV_per_atom": 84, "magnetic_order": "none"}, "notes_on_the_results": {"notes": ["The plasma frequency is 1.65 eV along a, 1.63 along b and 1.62 along c, with a root mean square of 1.63. On their own k-mesh, these sums have 0.65 states per eV and atom at the Fermi level.", "The resistivity times λ is 38.5 × 10⁻¹⁶ Ω m² along a, 38.8 along b and 42.0 along c, with a harmonic mean of 39.8.", "The remaining notes are on the crystal's structure and ground state.", "The crystal's relaxation began in space group Cc with 14 atoms in the primitive cell, and ended within 0.03 Å of the higher symmetry of space group Fdd2."]}, "run_times": {"this_property": ["r²SCAN single point with band energies, 8 runs (14 atoms, 5×5×5 k-mesh): from 31 s (bands at 68 k-points) to 92 s (bands at 320 k-points) on 16 vCPUs, summing to 8.1 min.", "BoltzTraP2, band interpolation and Boltzmann transport, 4 runs (14 atoms, 7 bands): from 4 s (68 irreducible k-points) to 10 s (1,305 irreducible k-points) on 4 vCPUs (AMD EPYC), summing to 22 s.", "Together these used 2.2 vCPU-hours."]}}